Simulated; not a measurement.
{"formula": "Nb2CAs", "space_group": "P6_3/mmc", "property": "a first look at the mean thermal expansion and, from orthorhombic up, each axis's", "method": {"name": "quasi-harmonic phonons in a learned potential, starting from the crystal as relaxed in r²SCAN", "program": "the learned potential PET-OMAD", "settings": {"potential": "PET-OMAD"}, "run_in": "PET-OMAD", "by_quantity": ["Grüneisen parameter: PET-OMAD, quasi-harmonic to first order, on a structure that the potential relaxed and DFT didn't, at 300 K", "heat capacity: PET-OMAD, quasi-harmonic to first order, at constant pressure, on a structure that the potential relaxed and DFT didn't, at 300 K", "linear thermal expansion: PET-OMAD, quasi-harmonic to first order, on a structure that the potential relaxed and DFT didn't, at 300 K; a mean over directions", "mean linear thermal expansion: PET-OMAD, quasi-harmonic to first order, on a structure that the potential relaxed and DFT didn't; a mean over directions"], "in_general": "The potential, not DFT, relaxes the crystal, whose phonons are calculated with it pulled and pushed. Grüneisen's relation gives the expansion, at the volume of 0 K. A potential's phonons can change erratically with strain. Which axis expands most is often wrong. The potential gives the forces and stresses. Our own scripts relax the crystal and take its compliance and force constants by finite differences, phonopy interpolates those, and the scripts sum over the modes.", "caveats": ["The phonons are on a dense mesh, with the crystal pulled and pushed a little. The axes are those of its cell in P6_3/mmc, with a = 3.30 and c = 11.91 Å. The values along them are very unsure: the length of our pulls alone can part two equivalent directions by 10 × 10⁻⁶/K, as it did when hcp Zr was treated as orthorhombic.", "In our test PET-OMAD ranked the axes rightly for only 11 of 22 crystals. It leaves out electrons, spins, defects, melting and other changes of phase, and any anharmonicity beyond the modes' shift with strain.", "This first-order formula was chosen here over the full quasi-harmonic one because it matched measured expansions better, and this crystal may have been among those compared."]}, "notes": ["Thermal expansion, quasi-harmonic to first order, in the learned potential PET-OMAD, which learned PBEsol. The potential itself relaxed the crystal, to 14.06 Å³ per atom, and every value here is for that structure, which DFT didn't relax. The phonons are on a dense mesh, with the crystal pulled and pushed a little. The axes are those of its cell in P6_3/mmc, with a = 3.30 and c = 11.91 Å. The values along them are very unsure: the length of our pulls alone can part two equivalent directions by 10 × 10⁻⁶/K, as it did when hcp Zr was treated as orthorhombic. In our test PET-OMAD ranked the axes rightly for only 11 of 22 crystals. It leaves out electrons, spins, defects, melting and other changes of phase, and any anharmonicity beyond the modes' shift with strain."], "caution": "Some of these results are doubtful; see the notes after them.", "values": {"mean_linear_thermal_expansion_at_300_K_by_a_learned_potential_in_10⁻⁶/K": 7.0, "mean_linear_thermal_expansion_from_300_to_1000_K_by_a_learned_potential_in_10⁻⁶/K": 7.9, "mean_Grüneisen_parameter_at_300_K_by_a_learned_potential": 1.62, "thermal_pressure_coefficient_at_300_K_by_a_learned_potential_in_MPa/K": 3.96, "Reuss_bulk_modulus_at_300_K_by_a_learned_potential_in_GPa": null, "heat_capacity_at_constant_pressure_at_300_K_by_a_learned_potential_in_J/(K·mol_of_atoms)": 21.0, "thermal_expansion_along_a_at_300_K_by_a_learned_potential_in_10⁻⁶/K": 3.6, "thermal_expansion_along_b_at_300_K_by_a_learned_potential_in_10⁻⁶/K": 3.6, "thermal_expansion_along_c_at_300_K_by_a_learned_potential_in_10⁻⁶/K": 13.9}, "structure": {"cell": {"a": 3.344, "c": 11.877}, "sites": [["Nb", "4f", "1/3", "2/3", 0.5944], ["C", "2a", 0, 0, 0], ["As", "2c", "1/3", "2/3", 0.25]], "relaxed_in": "r²SCAN", "starting_structure": "a calculated one from the Materials Project"}, "notes_on_the_results": {"notes": ["At 300 K the mean linear coefficient is 7.0 × 10⁻⁶/K: 3.6 across c and 13.9 along c. The mean coefficient is 3.5 at 100 K, 6.0 at 200 K, 7.5 at 400 K, 7.8 at 500 K, 8.0 at 700 K and 8.2 at 1000 K, and averages 7.9 from 300 to 1000 K. The modes and the stiffness are kept as at 0 K, so a real crystal's coefficient usually rises further when hot.", "At 300 K the coefficient is the mean Grüneisen parameter, 1.62, times the heat capacity, 2.45 J/(K cm³), over three times the bulk modulus, 188.4 GPa by Reuss's bound, all at the volume that zero-point motion gives at 0 K. The first two multiply to the thermal pressure coefficient, by which the pressure rises at fixed volume: 3.96 MPa/K.", "The lowest third of the modes, at 147 cm⁻¹ on average and with 70% of their kinetic energy on Nb, have a Grüneisen parameter of 1.41, and add 2.3 × 10⁻⁶/K to the mean coefficient. For the middle third (216 cm⁻¹, 59% on Nb) those are 1.91 and 3.0, and for the highest (497 cm⁻¹, 72% on C) 1.52 and 1.7.", "If the cell were held, the thermal pressure would grow by 3.41 across c and 5.66 along c, in MPa/K. The compliances that turn that into strain, at the volume of 0 K, are S₁₁ + S₁₂ = 3.44, S₁₃ = −1.44 and S₃₃ = 4.20 per TPa.", "Zero-point motion changes the static crystal's volume by +0.49%, and warming to 300 K by a further +0.38%. The bulk modulus, 203.5 GPa in the static crystal, changes far more steeply with that than a crystal's usually does. So the 175.3 GPa that it comes to when warm isn't counted as a result, and the coefficients, which are divided by it, are less sure. The heat capacity at 300 K is 20.8 J/(K·mol of atoms) at constant volume, and 21.0 at constant pressure."]}, "run_times": {"this_calculation": ["The learned potential PET-OMAD, relaxation (8 atoms): 13 s on 4 vCPUs (AMD EPYC).", "The learned potential PET-OMAD, relaxation, and quasi-harmonic phonons in supercells (8-atom unit cell): 2.7 min on 4 vCPUs (AMD EPYC).", "Together these used 12 vCPU-minutes."]}}